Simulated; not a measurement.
{"material": "Ag(001) on LaScO₃(010) (orthorhombic perovskite structure)", "family": "metal films on oxides and halides", "design": {"metal": "Ag(001)", "substrate": "LaScO3(010)"}, "interface": "Ag(001) on LaScO₃(010) (orthorhombic perovskite structure)", "metal_structure": "fcc", "model": "A clean film on a clean face, at 0 K. It is strained to a common cell with at least six of its atoms to a layer, and never to a smaller one or a multiple of that, even where the two lattices match, so it usually meets the face at many different sites. The work of adhesion is the work to part them, or twice the metal's surface energy if that is less. The contact angle follows from it by the Young–Dupré equation.", "method": "r²SCAN+rVV10 with PAW at 450 eV, in the DFT code. The learned potential PET-MAD searched for the face's reconstruction and the film's placing, and DFT relaxed the lowest that it found, with the ceramic's lower half held and the film's outer layers rigid. There is no dipole correction. The ceramic's surface energy is that of the lowest reconstruction that PET-MAD found in short searches of the face's smallest cell and of larger ones, by r²SCAN+rVV10, with its own PAW datasets and a smooth cutoff centred on 540 eV. It was relaxed on the slab's top, and the underside's share was taken off, so that the value is for a slab with it on both faces. A longer search might lower it. Each material's crystal, the ceramic's surface energy, the metal's and an insulator's band edges were calculated once beforehand, and aren't among this design's timed runs. The crystals and edges are from the DFT code, and a surface energy whose method isn't given above is from the DFT code.", "check_against_measurements": {"summary": "The work of adhesion was compared with published wetting, mostly read at second hand (Harding 1970, Ogino 1973, Li 1992, Gladkikh 2015, and others). Nearly all is of liquid drops, whose works were divided by 0.78, the median ratio of the liquids' measured tensions to the calculated surface energies. On 46 pairs, changes were 0.73 J/m² off, against 0.84 for predicting none, but changes of substrate alone were no better than predicting none, and Fe, Co and Ni on silica came out about 1 J/m² too low. So the least change is supported only for a change of metal. A single contact angle, fitted to all pairs, does better, at 0.60. Pairs that reacted in the laboratory were left out, though some are allowed here, such as Ti on MgO. The angle was not scored, and the height and the barrier are unchecked. Three pairs that were found later, on Y₂O₃ and BaTiO₃, were missed by 0.4 to 0.6 J/m², and leave those figures nearly as they are. Only 16 of the listed crystals were compared, so the rest are unchecked, as are films of Sb, Bi and compounds.", "properties": {"work of adhesion": {"bar": "missed, with an error in a change of 0.73 J/m² where at most 0.45 was allowed, and 73% of signs right where 80% were needed", "least_change_taken_as_resolved": "0.8 J/m²"}}, "failed": {"a work of adhesion's change between two substrates": "an error in a change of 0.68 J/m², against a bar of 0.45 and 0.60 for predicting no change"}}, "warnings": ["This face is polar, so half of its outermost plane was moved to the slab's other side. A real one may be compensated otherwise."], "caution": "Some of these results are doubtful; see the notes after them.", "work_of_adhesion_J_per_m2": null, "work_to_part_J_per_m2": null, "work_to_part_before_sides_relax_J_per_m2": null, "work_to_part_by_PET_MAD_J_per_m2": null, "given_back_as_sides_relax_J_per_m2": null, "contact_angle_degrees": null, "metal_surface_energy_J_per_m2": 1.29, "ceramic_surface_energy_mean_of_both_faces_J_per_m2": 1.75, "first_layer_above_highest_ceramic_atom_angstrom": null, "first_layer_to_nearest_ceramic_atom": null, "in_the_top_angstrom_of_a_cell_of_the_bare_face": "1 Sc and 2 O, for the reconstruction under the film", "area_angstrom2": 130.9, "film_principal_strains": [0.0566, -0.0678], "angle_as_laid_between_film_shortest_in_plane_bond_and_face_shortest_repeat_degrees": 0.0, "k_mesh": [5, 1, 1], "electron_barrier_with_HSE06_edges_eV": null, "ceramic_HSE06_gap_on_its_mesh_eV": 5.86, "barrier_range_over_the_middle_atoms_eV": null, "barrier_definition": "The bulk's HSE06 conduction edge, lined up on the electrostatic potential at the slab's middle atoms, less the slab's r²SCAN+rVV10 Fermi level. The range is the span of those atoms' line-ups. That span is between single sites of a thin, relaxed slab, and isn't the mean's error. In 173 test designs the innermost atoms alone moved the mean by at most about 0.25 eV.", "bulk_HSE06_and_r2SCAN_edges_seconds_on_16_CPUs": 309, "crystals": ["LaScO₃ is indexed in Pnma, with a = 5.776 Å, b = 8.071 Å, c = 5.665 Å, as DFT relaxed it. It started from the Crystallography Open Database's entry 1532823, which PET-MAD relaxed first."], "structure_relaxed_by_PET_MAD": {"cell_angstrom": [[5.665, 0.0, 0.0], [0.0, 23.103, 0.0], [0.0, 0.0, 35.418]], "elements": ["Sc", "Sc", "Sc", "Sc", "O", "O", "O", "O", "O", "O", "O", "O", "La", "La", "La", "La", "La", "La", "La", "La", "O", "O", "O", "O", "O", "O", "O", "O", "O", "O", "O", "O", "O", "O", "O", "O", "Sc", "Sc", "Sc", "Sc", "Sc", "Sc", "Sc", "Sc", "O", "O", "O", "O", "O", "O", "O", "O", "La", "La", "La", "La", "La", "La", "La", "La", "O", "O", "O", "O", "O", "O", "O", "O", "O", "O", "O", "O", "O", "O", "O", "O", "Sc", "Sc", "Sc", "Sc", "Sc", "Sc", "Sc", "Sc", "O", "O", "O", "O", "O", "O", "O", "O", "La", "La", "La", "La", "La", "La", "La", "La", "O", "O", "O", "O", "O", "O", "O", "O", "O", "O", "O", "O", "O", "O", "O", "O", "Sc", "Sc", "Sc", "Sc", "Sc", "Sc", "Sc", "Sc", "O", "O", "O", "O", "O", "O", "O", "O", "La", "La", "La", "La", "La", "La", "La", "La", "O", "O", "O", "O", "O", "O", "O", "O", "O", "O", "O", "O", "O", "O", "O", "O", "Sc", "Sc", "Sc", "Sc", "Ag", "Ag", "Ag", "Ag", "Ag", "Ag", "Ag", "Ag", "Ag", "Ag", "Ag", "Ag", "Ag", "Ag", "Ag", "Ag", "Ag", "Ag", "Ag", "Ag", "Ag", "Ag", "Ag", "Ag", "Ag", "Ag", "Ag", "Ag", "Ag", "Ag", "Ag", "Ag", "Ag", "Ag", "Ag", "Ag", "Ag", "Ag", "Ag", "Ag", "Ag", "Ag", "Ag", "Ag", "Ag", "Ag", "Ag", "Ag", "Ag", "Ag", "Ag", "Ag", "Ag", "Ag", "Ag", "Ag", "Ag", "Ag", "Ag", "Ag", "Ag", "Ag", "Ag", "Ag"], "positions_angstrom": [[2.74, 2.979, 5.5], [2.74, 8.755, 5.5], [2.74, 14.53, 5.5], [2.74, 20.306, 5.5], [1.393, 1.767, 5.837], [1.393, 7.543, 5.837], [1.393, 13.319, 5.837], [1.393, 19.094, 5.837], [1.782, 4.508, 5.894], [1.782, 10.283, 5.894], [1.782, 16.059, 5.894], [1.782, 21.835, 5.894], [2.696, 0.258, 7.429], [2.696, 6.034, 7.429], [2.696, 11.81, 7.429], [2.696, 17.586, 7.429], [0.179, 3.242, 7.424], [0.179, 9.017, 7.424], [0.179, 14.793, 7.424], [0.179, 20.569, 7.424], [3.546, 2.675, 7.278], [3.546, 8.45, 7.278], [3.546, 14.226, 7.278], [3.546, 20.002, 7.278], [4.959, 5.476, 7.501], [4.959, 11.252, 7.501], [4.959, 17.028, 7.501], [4.959, 22.804, 7.501], [1.659, 4.567, 9.017], [1.659, 10.343, 9.017], [1.659, 16.119, 9.017], [1.659, 21.894, 9.017], [1.191, 1.709, 8.992], [1.191, 7.485, 8.992], [1.191, 13.261, 8.992], [1.191, 19.037, 8.992], [2.867, 2.889, 9.463], [2.867, 8.665, 9.463], [2.867, 14.441, 9.463], [2.867, 20.216, 9.463], [5.61, 0.015, 9.402], [5.61, 5.791, 9.402], [5.61, 11.566, 9.402], [5.61, 17.342, 9.402], [3.99, 1.208, 9.883], [3.99, 6.984, 9.883], [3.99, 12.759, 9.883], [3.99, 18.535, 9.883], [4.49, 4.072, 9.923], [4.49, 9.847, 9.923], [4.49, 15.623, 9.923], [4.49, 21.399, 9.923], [2.88, 5.53, 11.47], [2.88, 11.305, 11.47], [2.88, 17.081, 11.47], [2.88, 22.857, 11.47], [5.61, 2.636, 11.471], [5.61, 8.411, 11.471], [5.61, 14.187, 11.471], [5.61, 19.963, 11.471], [2.289, 3.058, 11.447], [2.289, 8.834, 11.447], [2.289, 14.61, 11.447], [2.289, 20.385, 11.447], [0.55, 0.185, 11.461], [0.55, 5.961, 11.461], [0.55, 11.737, 11.461], [0.55, 17.512, 11.461], [4.507, 4.068, 13.063], [4.507, 9.844, 13.063], [4.507, 15.619, 13.063], [4.507, 21.395, 13.063], [3.99, 1.18, 13.063], [3.99, 6.956, 13.063], [3.99, 12.732, 13.063], [3.99, 18.507, 13.063], [0.0, 0.0, 13.481], [0.0, 5.776, 13.481], [0.0, 11.552, 13.481], [0.0, 17.327, 13.481], [2.832, 2.888, 13.481], [2.832, 8.664, 13.481], [2.832, 14.439, 13.481], [2.832, 20.215, 13.481], [1.149, 1.713, 13.89], [1.145, 7.489, 13.89], [1.15, 13.262, 13.904], [1.154, 19.039, 13.895], [1.682, 4.6, 13.877], [1.682, 10.379, 13.878], [1.685, 16.155, 13.868], [1.685, 21.927, 13.878], [2.776, 0.245, 15.499], [2.761, 6.021, 15.498], [2.759, 11.812, 15.505], [2.776, 17.578, 15.488], [0.055, 3.128, 15.501], [0.04, 8.903, 15.494], [0.052, 14.69, 15.506], [0.072, 20.462, 15.509], [3.398, 2.677, 15.503], [3.384, 8.451, 15.497], [3.389, 14.237, 15.503], [3.414, 20.007, 15.508], [5.097, 5.575, 15.51], [5.093, 11.355, 15.506], [5.11, 17.138, 15.517], [5.113, 22.908, 15.519], [1.638, 4.575, 17.015], [1.629, 10.36, 17.011], [1.641, 16.112, 16.971], [1.662, 21.894, 17.011], [1.179, 1.662, 17.035], [1.148, 7.435, 17.033], [1.14, 13.227, 17.09], [1.202, 18.992, 17.039], [2.785, 2.868, 17.57], [2.756, 8.641, 17.556], [2.777, 14.443, 17.571], [2.818, 20.2, 17.581], [0.05, 23.101, 17.526], [0.009, 5.769, 17.514], [-0.012, 11.539, 17.503], [0.064, 17.334, 17.521], [4.038, 1.187, 18.03], [3.998, 6.957, 17.999], [3.986, 12.726, 17.976], [4.063, 18.516, 18.055], [4.484, 4.096, 17.986], [4.467, 9.862, 17.966], [4.504, 15.654, 18.0], [4.519, 21.427, 18.01], [2.964, 5.424, 19.581], [2.921, 11.191, 19.551], [3.102, 16.96, 19.653], [3.052, 22.741, 19.627], [5.531, 2.647, 19.596], [5.483, 8.409, 19.582], [5.541, 14.145, 19.557], [5.588, 19.96, 19.618], [2.113, 3.202, 19.454], [2.067, 8.957, 19.431], [2.132, 14.778, 19.466], [2.168, 20.536, 19.478], [0.749, 0.225, 19.63], [0.659, 5.979, 19.646], [0.624, 11.732, 19.657], [0.807, 17.559, 19.603], [4.526, 4.153, 21.112], [4.446, 9.913, 21.066], [4.716, 15.68, 21.097], [4.655, 21.487, 21.138], [4.309, 1.154, 21.178], [4.183, 6.924, 21.154], [4.118, 12.688, 21.12], [4.426, 18.452, 21.218], [5.71, 23.02, 21.468], [5.572, 5.68, 21.474], [5.487, 11.427, 21.465], [5.811, 17.185, 21.44], [3.237, 9.921, 23.479], [6.112, 9.878, 23.809], [5.949, 12.906, 23.8], [4.857, 15.511, 23.605], [4.604, 18.622, 23.638], [4.357, 21.424, 23.591], [4.051, 24.388, 23.556], [3.787, 27.206, 23.501], [3.501, 30.136, 23.453], [3.071, 12.894, 23.292], [2.05, 15.711, 23.588], [1.812, 18.628, 23.618], [7.237, 21.509, 23.656], [6.941, 24.404, 23.753], [6.671, 27.238, 23.756], [6.397, 30.172, 23.82], [1.964, 8.549, 25.779], [4.711, 8.412, 25.737], [4.487, 11.322, 25.683], [3.907, 14.153, 25.756], [3.446, 17.105, 25.704], [3.183, 20.041, 25.75], [2.879, 22.95, 25.737], [2.583, 25.86, 25.759], [2.277, 28.751, 25.738], [7.391, 11.465, 25.694], [6.776, 14.375, 25.871], [6.243, 17.166, 25.665], [6.002, 20.032, 25.728], [5.665, 22.887, 25.722], [5.355, 25.762, 25.748], [5.039, 28.63, 25.72], [3.076, 9.934, 27.881], [5.909, 9.934, 27.881], [5.554, 12.822, 27.881], [5.2, 15.71, 27.881], [4.846, 18.598, 27.881], [4.492, 21.485, 27.881], [4.138, 24.373, 27.881], [3.784, 27.261, 27.881], [3.43, 30.149, 27.881], [2.722, 12.822, 27.881], [2.368, 15.71, 27.881], [2.014, 18.598, 27.881], [7.325, 21.485, 27.881], [6.971, 24.373, 27.881], [6.617, 27.261, 27.881], [6.263, 30.149, 27.881], [1.837, 8.49, 29.918], [4.669, 8.49, 29.918], [4.315, 11.378, 29.918], [3.961, 14.266, 29.918], [3.607, 17.154, 29.918], [3.253, 20.041, 29.918], [2.899, 22.929, 29.918], [2.545, 25.817, 29.918], [2.191, 28.705, 29.918], [7.148, 11.378, 29.918], [6.794, 14.266, 29.918], [6.44, 17.154, 29.918], [6.086, 20.041, 29.918], [5.732, 22.929, 29.918], [5.378, 25.817, 29.918], [5.024, 28.705, 29.918]]}, "structure_relaxed_by_DFT": {"cell_angstrom": [[5.665, 0.0, 0.0], [0.0, 23.103, 0.0], [0.0, 0.0, 35.418]], "elements": ["Sc", "Sc", "Sc", "Sc", "O", "O", "O", "O", "O", "O", "O", "O", "La", "La", "La", "La", "La", "La", "La", "La", "O", "O", "O", "O", "O", "O", "O", "O", "O", "O", "O", "O", "O", "O", "O", "O", "Sc", "Sc", "Sc", "Sc", "Sc", "Sc", "Sc", "Sc", "O", "O", "O", "O", "O", "O", "O", "O", "La", "La", "La", "La", "La", "La", "La", "La", "O", "O", "O", "O", "O", "O", "O", "O", "O", "O", "O", "O", "O", "O", "O", "O", "Sc", "Sc", "Sc", "Sc", "Sc", "Sc", "Sc", "Sc", "O", "O", "O", "O", "O", "O", "O", "O", "La", "La", "La", "La", "La", "La", "La", "La", "O", "O", "O", "O", "O", "O", "O", "O", "O", "O", "O", "O", "O", "O", "O", "O", "Sc", "Sc", "Sc", "Sc", "Sc", "Sc", "Sc", "Sc", "O", "O", "O", "O", "O", "O", "O", "O", "La", "La", "La", "La", "La", "La", "La", "La", "O", "O", "O", "O", "O", "O", "O", "O", "O", "O", "O", "O", "O", "O", "O", "O", "Sc", "Sc", "Sc", "Sc", "Ag", "Ag", "Ag", "Ag", "Ag", "Ag", "Ag", "Ag", "Ag", "Ag", "Ag", "Ag", "Ag", "Ag", "Ag", "Ag", "Ag", "Ag", "Ag", "Ag", "Ag", "Ag", "Ag", "Ag", "Ag", "Ag", "Ag", "Ag", "Ag", "Ag", "Ag", "Ag", "Ag", "Ag", "Ag", "Ag", "Ag", "Ag", "Ag", "Ag", "Ag", "Ag", "Ag", "Ag", "Ag", "Ag", "Ag", "Ag", "Ag", "Ag", "Ag", "Ag", "Ag", "Ag", "Ag", "Ag", "Ag", "Ag", "Ag", "Ag", "Ag", "Ag", "Ag", "Ag"], "positions_angstrom": [[2.74, 2.979, 5.5], [2.74, 8.755, 5.5], [2.74, 14.53, 5.5], [2.74, 20.306, 5.5], [1.393, 1.767, 5.837], [1.393, 7.543, 5.837], [1.393, 13.319, 5.837], [1.393, 19.094, 5.837], [1.782, 4.508, 5.894], [1.782, 10.283, 5.894], [1.782, 16.059, 5.894], [1.782, 21.835, 5.894], [2.696, 0.258, 7.429], [2.696, 6.034, 7.429], [2.696, 11.81, 7.429], [2.696, 17.586, 7.429], [0.179, 3.242, 7.424], [0.179, 9.017, 7.424], [0.179, 14.793, 7.424], [0.179, 20.569, 7.424], [3.546, 2.675, 7.278], [3.546, 8.45, 7.278], [3.546, 14.226, 7.278], [3.546, 20.002, 7.278], [4.959, 5.476, 7.501], [4.959, 11.252, 7.501], [4.959, 17.028, 7.501], [4.959, 22.804, 7.501], [1.659, 4.567, 9.017], [1.659, 10.343, 9.017], [1.659, 16.119, 9.017], [1.659, 21.894, 9.017], [1.191, 1.709, 8.992], [1.191, 7.485, 8.992], [1.191, 13.261, 8.992], [1.191, 19.037, 8.992], [2.867, 2.889, 9.463], [2.867, 8.665, 9.463], [2.867, 14.441, 9.463], [2.867, 20.216, 9.463], [5.61, 0.015, 9.402], [5.61, 5.791, 9.402], [5.61, 11.566, 9.402], [5.61, 17.342, 9.402], [3.99, 1.208, 9.883], [3.99, 6.984, 9.883], [3.99, 12.759, 9.883], [3.99, 18.535, 9.883], [4.49, 4.072, 9.923], [4.49, 9.847, 9.923], [4.49, 15.623, 9.923], [4.49, 21.399, 9.923], [2.88, 5.53, 11.47], [2.88, 11.305, 11.47], [2.88, 17.081, 11.47], [2.88, 22.857, 11.47], [5.61, 2.636, 11.471], [5.61, 8.411, 11.471], [5.61, 14.187, 11.471], [5.61, 19.963, 11.471], [2.289, 3.058, 11.447], [2.289, 8.834, 11.447], [2.289, 14.61, 11.447], [2.289, 20.385, 11.447], [0.55, 0.185, 11.461], [0.55, 5.961, 11.461], [0.55, 11.737, 11.461], [0.55, 17.512, 11.461], [4.507, 4.068, 13.063], [4.507, 9.844, 13.063], [4.507, 15.619, 13.063], [4.507, 21.395, 13.063], [3.99, 1.18, 13.063], [3.99, 6.956, 13.063], [3.99, 12.732, 13.063], [3.99, 18.507, 13.063], [0.0, 0.0, 13.481], [0.0, 5.776, 13.481], [0.0, 11.552, 13.481], [0.0, 17.327, 13.481], [2.832, 2.888, 13.481], [2.832, 8.664, 13.481], [2.832, 14.439, 13.481], [2.832, 20.215, 13.481], [1.157, 1.711, 13.898], [1.154, 7.486, 13.898], [1.158, 13.259, 13.914], [1.162, 19.036, 13.901], [1.671, 4.596, 13.889], [1.671, 10.374, 13.89], [1.675, 16.149, 13.878], [1.676, 21.923, 13.889], [2.78, 0.252, 15.49], [2.761, 6.025, 15.493], [2.758, 11.811, 15.499], [2.782, 17.581, 15.478], [0.049, 3.137, 15.49], [0.035, 8.905, 15.482], [0.051, 14.692, 15.496], [0.066, 20.469, 15.494], [3.384, 2.707, 15.514], [3.37, 8.482, 15.513], [3.378, 14.259, 15.517], [3.402, 20.031, 15.516], [5.104, 5.608, 15.52], [5.101, 11.38, 15.52], [5.119, 17.159, 15.524], [5.121, 22.936, 15.524], [1.643, 4.599, 17.057], [1.634, 10.382, 17.055], [1.653, 16.131, 17.0], [1.67, 21.913, 17.042], [1.161, 1.691, 17.074], [1.132, 7.46, 17.074], [1.128, 13.248, 17.146], [1.184, 19.022, 17.078], [2.779, 2.876, 17.568], [2.746, 8.646, 17.564], [2.777, 14.449, 17.571], [2.813, 20.207, 17.573], [0.053, 23.11, 17.512], [0.004, 5.784, 17.511], [-0.019, 11.544, 17.502], [0.071, 17.339, 17.507], [4.03, 1.187, 18.021], [3.991, 6.965, 18.007], [3.982, 12.73, 17.98], [4.055, 18.512, 18.041], [4.469, 4.107, 17.982], [4.447, 9.873, 17.987], [4.501, 15.66, 18.002], [4.509, 21.435, 17.994], [2.95, 5.433, 19.56], [2.898, 11.207, 19.53], [3.118, 16.982, 19.625], [3.059, 22.753, 19.599], [5.538, 2.654, 19.558], [5.479, 8.431, 19.581], [5.564, 14.156, 19.531], [5.602, 19.972, 19.563], [2.112, 3.201, 19.473], [2.055, 8.961, 19.458], [2.135, 14.792, 19.484], [2.18, 20.536, 19.493], [0.745, 0.213, 19.618], [0.639, 5.983, 19.65], [0.59, 11.714, 19.673], [0.807, 17.56, 19.591], [4.504, 4.152, 21.134], [4.389, 9.92, 21.162], [4.727, 15.695, 21.121], [4.657, 21.487, 21.153], [4.339, 1.17, 21.194], [4.173, 6.938, 21.177], [4.086, 12.718, 21.143], [4.47, 18.485, 21.238], [5.736, 23.013, 21.444], [5.564, 5.68, 21.458], [5.455, 11.45, 21.468], [5.851, 17.199, 21.417], [3.291, 9.878, 23.275], [6.164, 9.869, 23.748], [5.881, 12.866, 23.802], [4.772, 15.431, 23.434], [4.609, 18.647, 23.558], [4.323, 21.415, 23.478], [4.054, 24.392, 23.474], [3.799, 27.18, 23.393], [3.526, 30.137, 23.392], [3.002, 12.89, 23.231], [1.988, 15.699, 23.518], [1.834, 18.605, 23.596], [7.217, 21.51, 23.649], [6.96, 24.384, 23.707], [6.695, 27.242, 23.701], [6.431, 30.144, 23.773], [2.019, 8.534, 25.66], [4.754, 8.408, 25.65], [4.437, 11.282, 25.59], [3.946, 14.163, 25.666], [3.444, 17.09, 25.602], [3.186, 20.046, 25.655], [2.891, 22.944, 25.661], [2.599, 25.849, 25.658], [2.287, 28.724, 25.666], [7.368, 11.425, 25.627], [6.817, 14.351, 25.778], [6.218, 17.131, 25.551], [5.997, 20.013, 25.654], [5.657, 22.885, 25.625], [5.369, 25.763, 25.659], [5.034, 28.627, 25.618], [3.085, 9.927, 27.743], [5.917, 9.927, 27.743], [5.563, 12.815, 27.743], [5.209, 15.703, 27.743], [4.855, 18.591, 27.743], [4.501, 21.478, 27.743], [4.147, 24.366, 27.743], [3.793, 27.254, 27.743], [3.439, 30.142, 27.743], [2.731, 12.815, 27.743], [2.377, 15.703, 27.743], [2.023, 18.591, 27.743], [7.333, 21.478, 27.743], [6.979, 24.366, 27.743], [6.625, 27.254, 27.743], [6.271, 30.142, 27.743], [1.846, 8.483, 29.781], [4.678, 8.483, 29.781], [4.324, 11.371, 29.781], [3.97, 14.259, 29.781], [3.616, 17.147, 29.781], [3.262, 20.034, 29.781], [2.908, 22.922, 29.781], [2.554, 25.81, 29.781], [2.2, 28.698, 29.781], [7.156, 11.371, 29.781], [6.802, 14.259, 29.781], [6.448, 17.147, 29.781], [6.094, 20.034, 29.781], [5.74, 22.922, 29.781], [5.386, 25.81, 29.781], [5.032, 28.698, 29.781]]}, "notes_on_the_results": {"warnings": ["The film wasn't laid on the reconstruction whose surface energy is given, but on a costlier one. On the lower one its height, its structure and any barrier could differ a good deal."], "why_null": "Values of work_of_adhesion_J_per_m2, work_to_part_J_per_m2, work_to_part_before_sides_relax_J_per_m2, work_to_part_by_PET_MAD_J_per_m2, given_back_as_sides_relax_J_per_m2, contact_angle_degrees, electron_barrier_with_HSE06_edges_eV, barrier_range_over_the_middle_atoms_eV, first_layer_above_highest_ceramic_atom_angstrom and first_layer_to_nearest_ceramic_atom that aren't known to be sound are left out."}, "run_times": ["search of a film's placings with PET-MAD (224 atoms): 131 s on 16 vCPUs (AMD EPYC).", "r²SCAN+rVV10 relaxation of a slab (224 atoms): 1,009 s on 60 vCPUs (AMD EPYC).", "r²SCAN+rVV10 relaxation of a slab, 4 runs (64 to 160 atoms): 173 to 455 s each on 16 vCPUs (AMD EPYC, Intel Xeon).", "r²SCAN+rVV10 levels of a slab (224 atoms): 148 s on 60 vCPUs (AMD EPYC)."]}